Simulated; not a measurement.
{"material": "amorphous Y₀.₈Sc₀.₂O₀.₉₁N₀.₃₉ on 4H-SiC", "family": "amorphous insulators on GaN and silicon carbide", "design": {"channel": "4H-SiC", "host": "Y", "guest": "Sc", "share": 0.2, "nitrogen": 0.3}, "what": "one periodic stack of amorphous Y₀.₈Sc₀.₂O₀.₉₁N₀.₃₉ and 4H-SiC(0001), with two interfaces", "formula": "Sc8Y33C120H24N19O45Si120", "method": "Quenched from the melt with the learned potential PET-MAD, and partly relaxed in r²SCAN with the channel's inner planes held. The barriers use this stack's line-up, HSE06 edges for the channel, and dielectric-dependent PBE0 edges for the vibrating glass. The channel is two mirrored halves, whose backs are capped with hydrogen and face each other across a gap.", "check_against_measurements": {"summary": "Barriers for holes were compared with 18 photoemission values from three groups, mostly of simple oxides on GaN. A change of insulator within one group's values was 0.63 eV off, against 1.03 eV for predicting no change, but among the metal oxides alone it was hardly better than predicting no change. Barriers for electrons failed the same check (1.6 eV off, no better than no change), and oxynitrides, the interface's own dipole and the other properties are unchecked.", "properties": {"barrier for holes": {"bar": "missed, with an error in a change of 0.63 eV, where 0.5 was allowed and predicting no change gives 1.03", "least_change_taken_as_resolved": "0.65 eV"}}, "failed": {"barrier for electrons": "an error in a change of 1.63 eV, against a bar of 0.50 and 1.60 for predicting no change"}}, "known_limit": "Against 12 measured cases on GaN and SiC, ten of this method's conduction edges were within about 0.8 eV, as often high as low. MgO's was about 3 eV too low, and that of an oxide of Al and Ti 1.5 eV too high. So a change in the barrier for electrons between insulators was no better than predicting none.", "caveats": ["By our own rule, a cell is partly crystallised if its cations' strongest Bragg peak is over half a perfect crystal's. Glassy ones have 0.15 to 0.4 of it, and some lie between.", "The hybrid's gaps of these glasses can miss those of real films by about 2 eV either way. Silica's is 9.9 eV against a measured 8.9 (Afanas'ev and Stesmans, 2000), and MgO's barriers on GaN are 2.3 eV for holes and 0.1 for electrons, against a measured 1.2 and 2.8 (Supardan and colleagues, 2019)."], "quench_ps": 13.8, "partly_crystallised": false, "strongest_bragg_peak_of_the_cations": 0.474, "barriers_ev": {"electrons": -0.087, "holes": 0.521}, "r2scan_gap_at_one_k_point_ev": 0.473, "largest_force_left_ev_angstrom": 0.061, "structure_from_learned_potential": {"lattice_angstrom": [[9.228, 5.328, 0.0], [-9.228, 5.328, 0.0], [0.0, 0.0, 45.468]], "sites_fractional": [["Si", 0.0006, 0.4958, 0.6026], ["Si", 0.1633, 0.8302, 0.6031], ["Si", 0.004, 0.0001, 0.6032], ["Si", 0.1681, 0.3374, 0.6048], ["Si", 0.3387, 0.6793, 0.6055], ["Si", 0.3353, 0.1693, 0.5976], ["Si", 0.4952, 0.5041, 0.6028], ["Si", 0.6691, 0.834, 0.5971], ["Si", 0.5041, 0.0104, 0.6051], ["Si", 0.6623, 0.3401, 0.6057], ["Si", 0.8386, 0.6661, 0.6077], ["Si", 0.8282, 0.1647, 0.6024], ["C", 0.1675, 0.6668, 0.5892], ["C", 0.333, 0.9993, 0.5893], ["C", 0.1671, 0.1691, 0.5889], ["C", 0.3317, 0.5064, 0.5894], ["C", 0.5046, 0.842, 0.5889], ["C", 0.4988, 0.3387, 0.5882], ["C", 0.6696, 0.6656, 0.5898], ["C", 0.8375, 0.0019, 0.5885], ["C", 0.6662, 0.1733, 0.5893], ["C", 0.8337, 0.501, 0.5902], ["C", 0.9985, 0.8323, 0.5895], ["C", 0.9988, 0.3291, 0.5889], ["Si", 0.1667, 0.6662, 0.5479], ["Si", 0.3334, 0.9995, 0.5473], ["Si", 0.1666, 0.1673, 0.5471], ["Si", 0.3323, 0.5013, 0.5481], ["Si", 0.5004, 0.8347, 0.5473], ["Si", 0.5002, 0.3345, 0.5469], ["Si", 0.6677, 0.6661, 0.5476], ["Si", 0.8341, 0.0004, 0.5469], ["Si", 0.6667, 0.1685, 0.548], ["Si", 0.8334, 0.5004, 0.5485], ["Si", 0.999, 0.832, 0.548], ["Si", 0.9998, 0.3328, 0.5477], ["C", 0.1667, 0.5, 0.5336], ["C", 0.3333, 0.8333, 0.5336], ["C", 0.1667, 1.0, 0.5336], ["C", 0.3333, 0.3333, 0.5336], ["C", 0.5, 0.6667, 0.5336], ["C", 0.5, 0.1667, 0.5336], ["C", 0.6667, 0.5, 0.5336], ["C", 0.8333, 0.8333, 0.5336], ["C", 0.6667, 1.0, 0.5336], ["C", 0.8333, 0.3333, 0.5336], ["C", 0.0, 0.6667, 0.5336], ["C", 0.0, 0.1667, 0.5336], ["Si", 0.1667, 0.5, 0.492], ["Si", 0.3333, 0.8333, 0.492], ["Si", 0.1667, 1.0, 0.492], ["Si", 0.3333, 0.3333, 0.492], ["Si", 0.5, 0.6667, 0.492], ["Si", 0.5, 0.1667, 0.492], ["Si", 0.6667, 0.5, 0.492], ["Si", 0.8333, 0.8333, 0.492], ["Si", 0.6667, 1.0, 0.492], ["Si", 0.8333, 0.3333, 0.492], ["Si", 0.0, 0.6667, 0.492], ["Si", 0.0, 0.1667, 0.492], ["C", 0.1667, 0.6667, 0.4781], ["C", 0.3333, 0.0, 0.4781], ["C", 0.1667, 0.1667, 0.4781], ["C", 0.3333, 0.5, 0.4781], ["C", 0.5, 0.8333, 0.4781], ["C", 0.5, 0.3333, 0.4781], ["C", 0.6667, 0.6667, 0.4781], ["C", 0.8333, 0.0, 0.4781], ["C", 0.6667, 0.1667, 0.4781], ["C", 0.8333, 0.5, 0.4781], ["C", 0.0, 0.8333, 0.4781], ["C", 0.0, 0.3333, 0.4781], ["Si", 0.1667, 0.6667, 0.4366], ["Si", 0.3333, 0.0, 0.4366], ["Si", 0.1667, 0.1667, 0.4366], ["Si", 0.3333, 0.5, 0.4366], ["Si", 0.5, 0.8333, 0.4366], ["Si", 0.5, 0.3333, 0.4366], ["Si", 0.6667, 0.6667, 0.4366], ["Si", 0.8333, 0.0, 0.4366], ["Si", 0.6667, 0.1667, 0.4366], ["Si", 0.8333, 0.5, 0.4366], ["Si", 0.0, 0.8333, 0.4366], ["Si", 0.0, 0.3333, 0.4366], ["C", 1.0, 0.5, 0.4229], ["C", 0.1667, 0.8333, 0.4229], ["C", 0.0, 0.0, 0.4229], ["C", 0.1667, 0.3333, 0.4229], ["C", 0.3333, 0.6667, 0.4229], ["C", 0.3333, 0.1667, 0.4229], ["C", 0.5, 0.5, 0.4229], ["C", 0.6667, 0.8333, 0.4229], ["C", 0.5, 1.0, 0.4229], ["C", 0.6667, 0.3333, 0.4229], ["C", 0.8333, 0.6667, 0.4229], ["C", 0.8333, 0.1667, 0.4229], ["Si", 1.0, 0.5, 0.3812], ["Si", 0.1667, 0.8333, 0.3812], ["Si", 0.0, 0.0, 0.3812], ["Si", 0.1667, 0.3333, 0.3812], ["Si", 0.3333, 0.6667, 0.3812], ["Si", 0.3333, 0.1667, 0.3812], ["Si", 0.5, 0.5, 0.3812], ["Si", 0.6667, 0.8333, 0.3812], ["Si", 0.5, 1.0, 0.3812], ["Si", 0.6667, 0.3333, 0.3812], ["Si", 0.8333, 0.6667, 0.3812], ["Si", 0.8333, 0.1667, 0.3812], ["C", 0.1667, 0.6667, 0.3673], ["C", 0.3333, 0.0, 0.3673], ["C", 0.1667, 0.1667, 0.3673], ["C", 0.3333, 0.5, 0.3673], ["C", 0.5, 0.8333, 0.3673], ["C", 0.5, 0.3333, 0.3673], ["C", 0.6667, 0.6667, 0.3673], ["C", 0.8333, 0.0, 0.3673], ["C", 0.6667, 0.1667, 0.3673], ["C", 0.8333, 0.5, 0.3673], ["C", 0.0, 0.8333, 0.3673], ["C", 0.0, 0.3333, 0.3673], ["H", 0.1667, 0.6667, 0.3438], ["H", 0.3333, 0.0, 0.3438], ["H", 0.1667, 0.1667, 0.3438], ["H", 0.3333, 0.5, 0.3438], ["H", 0.5, 0.8333, 0.3438], ["H", 0.5, 0.3333, 0.3438], ["H", 0.6667, 0.6667, 0.3438], ["H", 0.8333, 0.0, 0.3438], ["H", 0.6667, 0.1667, 0.3438], ["H", 0.8333, 0.5, 0.3438], ["H", 0.0, 0.8333, 0.3438], ["H", 0.0, 0.3333, 0.3438], ["Si", 0.9991, 0.5044, 0.999], ["Si", 0.1679, 0.8382, 0.0005], ["Si", 0.9956, 0.0016, 0.9986], ["Si", 0.1704, 0.3448, 0.9967], ["Si", 0.3311, 0.6753, 0.9994], ["Si", 0.3321, 0.1694, 0.0079], ["Si", 0.4972, 0.5024, 0.0007], ["Si", 0.656, 0.825, 0.9957], ["Si", 0.5054, 0.0076, 0.9997], ["Si", 0.6668, 0.3386, 0.0006], ["Si", 0.8352, 0.6705, 0.0008], ["Si", 0.8351, 0.1736, 0.9969], ["C", 0.1647, 0.6711, 0.0139], ["C", 0.3356, 0.0034, 0.0142], ["C", 0.1647, 0.1708, 0.0121], ["C", 0.3337, 0.5075, 0.0135], ["C", 0.499, 0.8382, 0.0132], ["C", 0.4989, 0.336, 0.0148], ["C", 0.6661, 0.6667, 0.0136], ["C", 0.8284, 0.0002, 0.0114], ["C", 0.6689, 0.1727, 0.0134], ["C", 0.8328, 0.503, 0.0142], ["C", 0.0014, 0.8388, 0.0137], ["C", 0.0015, 0.3372, 0.0129], ["Si", 0.166, 0.6667, 0.0553], ["Si", 0.334, 0.9997, 0.0563], ["Si", 0.1651, 0.1676, 0.0555], ["Si", 0.333, 0.502, 0.0549], ["Si", 0.5007, 0.8342, 0.0547], ["Si", 0.5006, 0.3343, 0.0565], ["Si", 0.6666, 0.6676, 0.055], ["Si", 0.8316, 0.9996, 0.0538], ["Si", 0.6682, 0.1676, 0.055], ["Si", 0.8336, 0.5002, 0.0554], ["Si", 0.9996, 0.8339, 0.0553], ["Si", 0.0003, 0.334, 0.0544], ["C", 0.1667, 0.5, 0.0691], ["C", 0.3333, 0.8333, 0.0691], ["C", 0.1667, 1.0, 0.0691], ["C", 0.3333, 0.3333, 0.0691], ["C", 0.5, 0.6667, 0.0691], ["C", 0.5, 0.1667, 0.0691], ["C", 0.6667, 0.5, 0.0691], ["C", 0.8333, 0.8333, 0.0691], ["C", 0.6667, 1.0, 0.0691], ["C", 0.8333, 0.3333, 0.0691], ["C", 0.0, 0.6667, 0.0691], ["C", 0.0, 0.1667, 0.0691], ["Si", 0.1667, 0.5, 0.1108], ["Si", 0.3333, 0.8333, 0.1108], ["Si", 0.1667, 1.0, 0.1108], ["Si", 0.3333, 0.3333, 0.1108], ["Si", 0.5, 0.6667, 0.1108], ["Si", 0.5, 0.1667, 0.1108], ["Si", 0.6667, 0.5, 0.1108], ["Si", 0.8333, 0.8333, 0.1108], ["Si", 0.6667, 1.0, 0.1108], ["Si", 0.8333, 0.3333, 0.1108], ["Si", 0.0, 0.6667, 0.1108], ["Si", 0.0, 0.1667, 0.1108], ["C", 0.1667, 0.6667, 0.1246], ["C", 0.3333, 0.0, 0.1246], ["C", 0.1667, 0.1667, 0.1246], ["C", 0.3333, 0.5, 0.1246], ["C", 0.5, 0.8333, 0.1246], ["C", 0.5, 0.3333, 0.1246], ["C", 0.6667, 0.6667, 0.1246], ["C", 0.8333, 0.0, 0.1246], ["C", 0.6667, 0.1667, 0.1246], ["C", 0.8333, 0.5, 0.1246], ["C", 0.0, 0.8333, 0.1246], ["C", 0.0, 0.3333, 0.1246], ["Si", 0.1667, 0.6667, 0.1661], ["Si", 0.3333, 0.0, 0.1661], ["Si", 0.1667, 0.1667, 0.1661], ["Si", 0.3333, 0.5, 0.1661], ["Si", 0.5, 0.8333, 0.1661], ["Si", 0.5, 0.3333, 0.1661], ["Si", 0.6667, 0.6667, 0.1661], ["Si", 0.8333, 0.0, 0.1661], ["Si", 0.6667, 0.1667, 0.1661], ["Si", 0.8333, 0.5, 0.1661], ["Si", 0.0, 0.8333, 0.1661], ["Si", 0.0, 0.3333, 0.1661], ["C", 1.0, 0.5, 0.1799], ["C", 0.1667, 0.8333, 0.1799], ["C", 0.0, 0.0, 0.1799], ["C", 0.1667, 0.3333, 0.1799], ["C", 0.3333, 0.6667, 0.1799], ["C", 0.3333, 0.1667, 0.1799], ["C", 0.5, 0.5, 0.1799], ["C", 0.6667, 0.8333, 0.1799], ["C", 0.5, 1.0, 0.1799], ["C", 0.6667, 0.3333, 0.1799], ["C", 0.8333, 0.6667, 0.1799], ["C", 0.8333, 0.1667, 0.1799], ["Si", 1.0, 0.5, 0.2215], ["Si", 0.1667, 0.8333, 0.2215], ["Si", 0.0, 0.0, 0.2215], ["Si", 0.1667, 0.3333, 0.2215], ["Si", 0.3333, 0.6667, 0.2215], ["Si", 0.3333, 0.1667, 0.2215], ["Si", 0.5, 0.5, 0.2215], ["Si", 0.6667, 0.8333, 0.2215], ["Si", 0.5, 1.0, 0.2215], ["Si", 0.6667, 0.3333, 0.2215], ["Si", 0.8333, 0.6667, 0.2215], ["Si", 0.8333, 0.1667, 0.2215], ["C", 0.1667, 0.6667, 0.2354], ["C", 0.3333, 0.0, 0.2354], ["C", 0.1667, 0.1667, 0.2354], ["C", 0.3333, 0.5, 0.2354], ["C", 0.5, 0.8333, 0.2354], ["C", 0.5, 0.3333, 0.2354], ["C", 0.6667, 0.6667, 0.2354], ["C", 0.8333, 0.0, 0.2354], ["C", 0.6667, 0.1667, 0.2354], ["C", 0.8333, 0.5, 0.2354], ["C", 0.0, 0.8333, 0.2354], ["C", 0.0, 0.3333, 0.2354], ["H", 0.1667, 0.6667, 0.2589], ["H", 0.3333, 0.0, 0.2589], ["H", 0.1667, 0.1667, 0.2589], ["H", 0.3333, 0.5, 0.2589], ["H", 0.5, 0.8333, 0.2589], ["H", 0.5, 0.3333, 0.2589], ["H", 0.6667, 0.6667, 0.2589], ["H", 0.8333, 0.0, 0.2589], ["H", 0.6667, 0.1667, 0.2589], ["H", 0.8333, 0.5, 0.2589], ["H", 0.0, 0.8333, 0.2589], ["H", 0.0, 0.3333, 0.2589], ["O", 0.5137, 0.3536, 0.7857], ["Y", 0.1392, 0.9235, 0.7423], ["Y", 0.6611, 0.1997, 0.9328], ["O", 0.736, 0.4034, 0.9047], ["Y", 0.9269, 0.8651, 0.6772], ["Sc", 0.2773, 0.0241, 0.8753], ["N", 0.8343, 0.1848, 0.9592], ["Sc", 0.8708, 0.0443, 0.7261], ["O", 0.1843, 0.8584, 0.9648], ["O", 0.9656, 0.2383, 0.7495], ["O", 0.6603, 0.6867, 0.7782], ["Y", 0.2389, 0.1933, 0.6652], ["N", 0.0228, 0.5957, 0.8502], ["O", 0.6541, 0.348, 0.9648], ["O", 0.3421, 0.2352, 0.8614], ["O", 0.8063, 0.1367, 0.6379], ["O", 0.9011, 0.8611, 0.7317], ["O", 0.9918, 0.2467, 0.849], ["N", 0.7006, 0.9159, 0.8463], ["N", 0.1723, 0.3332, 0.642], ["Y", 0.9688, 0.2754, 0.6707], ["O", 0.49, 0.4823, 0.9652], ["O", 0.3518, 0.9348, 0.8471], ["Y", 0.5784, 0.022, 0.8644], ["O", 0.2501, 0.1617, 0.7512], ["N", 0.123, 0.4809, 0.7026], ["O", 0.4314, 0.7883, 0.704], ["Y", 0.8, 0.9755, 0.9369], ["O", 0.7129, 0.5994, 0.8532], ["Sc", 0.025, 0.3705, 0.9403], ["O", 0.2249, 0.645, 0.7895], ["O", 0.7761, 0.1202, 0.8966], ["Sc", 0.8891, 0.0301, 0.8678], ["N", 0.9807, 0.6208, 0.7482], ["O", 0.8484, 0.6742, 0.9646], ["O", 0.0051, 0.4768, 0.638], ["N", 0.6802, 0.75, 0.6817], ["N", 0.1232, 0.873, 0.7931], ["Y", 0.641, 0.2542, 0.7976], ["Y", 0.8791, 0.3857, 0.7358], ["Y", 0.5727, 0.6935, 0.7262], ["O", 0.9952, 0.9973, 0.9624], ["N", 0.0424, 0.1278, 0.6958], ["Y", 0.9431, 0.7543, 0.8639], ["O", 0.0678, 0.9935, 0.8535], ["O", 0.4288, 0.7722, 0.8954], ["N", 0.6312, 0.7956, 0.9592], ["O", 0.5744, 0.0204, 0.795], ["O", 0.5037, 0.0238, 0.9637], ["O", 0.6467, 0.2398, 0.7477], ["Y", 0.4827, 0.301, 0.7331], ["O", 0.1566, 0.8237, 0.6385], ["O", 0.016, 0.0075, 0.6387], ["Y", 0.2361, 0.3715, 0.8602], ["O", 0.4158, 0.5646, 0.8415], ["Y", 0.1498, 0.0794, 0.8089], ["Y", 0.3493, 0.8659, 0.9325], ["N", 0.1548, 0.8264, 0.8988], ["Y", 0.3351, 0.875, 0.7995], ["Y", 0.2332, 0.6549, 0.7386], ["O", 0.1092, 0.8254, 0.6954], ["Sc", 0.2049, 0.6785, 0.8769], ["Y", 0.6233, 0.9007, 0.6608], ["Sc", 0.814, 0.6654, 0.751], ["Y", 0.4386, 0.5052, 0.795], ["O", 0.8217, 0.3788, 0.689], ["O", 0.6697, 0.2536, 0.8473], ["Y", 0.0177, 0.6198, 0.7993], ["O", 0.49, 0.5149, 0.6382], ["N", 0.6326, 0.3521, 0.6417], ["Y", 0.1917, 0.319, 0.7287], ["O", 0.4627, 0.0773, 0.9019], ["O", 0.7343, 0.0835, 0.6967], ["Y", 0.9058, 0.3757, 0.8715], ["O", 0.4537, 0.1128, 0.6986], ["O", 0.3237, 0.6899, 0.9635], ["N", 0.136, 0.4694, 0.8973], ["N", 0.8437, 0.6625, 0.6453], ["Y", 0.5793, 0.3817, 0.8696], ["O", 0.3296, 0.8922, 0.7498], ["Y", 0.6696, 0.5294, 0.9371], ["Y", 0.5491, 0.0139, 0.7326], ["Y", 0.0003, 0.2752, 0.7993], ["Y", 0.7112, 0.9034, 0.7963], ["Y", 0.5926, 0.7061, 0.8722], ["O", 0.94, 0.0504, 0.7963], ["Y", 0.3225, 0.5354, 0.6697], ["O", 0.5064, 0.5055, 0.9026], ["O", 0.8724, 0.381, 0.7916], ["O", 0.2175, 0.3241, 0.8086], ["Y", 0.3222, 0.8807, 0.6713], ["Y", 0.0128, 0.8368, 0.9353], ["O", 0.666, 0.5324, 0.7231], ["Sc", 0.6307, 0.2072, 0.6694], ["O", 0.997, 0.5113, 0.9635], ["N", 0.366, 0.7201, 0.6417], ["N", 0.5076, 0.0256, 0.6422], ["N", 0.8533, 0.8536, 0.8998], ["Sc", 0.6382, 0.5327, 0.6673], ["N", 0.1849, 0.3628, 0.9598], ["O", 0.6736, 0.9146, 0.7472], ["Y", 0.9884, 0.5966, 0.6731], ["N", 0.3792, 0.3787, 0.6959], ["O", 0.3608, 0.5401, 0.7508], ["Y", 0.3664, 0.5491, 0.9352]]}, "structure_after_r2scan": {"lattice_angstrom": [[9.228, 5.328, 0.0], [-9.228, 5.328, 0.0], [0.0, 0.0, 45.468]], "sites_fractional": [["Si", 0.001, 0.4945, 0.6041], ["Si", 0.1653, 0.8402, 0.6039], ["Si", 0.9949, 0.9941, 0.6032], ["Si", 0.1667, 0.3302, 0.6053], ["Si", 0.3332, 0.6707, 0.6059], ["Si", 0.336, 0.1672, 0.5943], ["Si", 0.4949, 0.5031, 0.603], ["Si", 0.667, 0.8311, 0.5933], ["Si", 0.5052, 0.0034, 0.6046], ["Si", 0.661, 0.3339, 0.6056], ["Si", 0.8402, 0.659, 0.6076], ["Si", 0.8267, 0.1666, 0.6024], ["C", 0.1658, 0.6699, 0.5908], ["C", 0.3364, 0.9996, 0.5886], ["C", 0.1644, 0.1624, 0.5893], ["C", 0.3294, 0.5012, 0.5897], ["C", 0.5003, 0.8338, 0.5888], ["C", 0.4993, 0.3384, 0.5884], ["C", 0.6703, 0.6641, 0.5902], ["C", 0.8331, 0.0012, 0.5883], ["C", 0.6639, 0.1694, 0.5888], ["C", 0.833, 0.4954, 0.5902], ["C", 0.9965, 0.8303, 0.5896], ["C", 1.0, 0.3286, 0.5893], ["Si", 0.1657, 0.6665, 0.5487], ["Si", 0.3342, 0.9995, 0.5468], ["Si", 0.1661, 0.1659, 0.5469], ["Si", 0.3315, 0.5001, 0.5483], ["Si", 0.4995, 0.8334, 0.5469], ["Si", 0.5004, 0.3347, 0.5467], ["Si", 0.6678, 0.6656, 0.5472], ["Si", 0.8337, 0.0007, 0.5464], ["Si", 0.6666, 0.1682, 0.5479], ["Si", 0.8339, 0.499, 0.5487], ["Si", 0.9988, 0.8312, 0.5482], ["Si", 0.0001, 0.3333, 0.5481], ["C", 0.1667, 0.5, 0.5336], ["C", 0.3333, 0.8333, 0.5336], ["C", 0.1667, 1.0, 0.5336], ["C", 0.3333, 0.3333, 0.5336], ["C", 0.5, 0.6667, 0.5336], ["C", 0.5, 0.1667, 0.5336], ["C", 0.6667, 0.5, 0.5336], ["C", 0.8333, 0.8333, 0.5336], ["C", 0.6667, 1.0, 0.5336], ["C", 0.8333, 0.3333, 0.5336], ["C", 0.0, 0.6667, 0.5336], ["C", 0.0, 0.1667, 0.5336], ["Si", 0.1667, 0.5, 0.492], ["Si", 0.3333, 0.8333, 0.492], ["Si", 0.1667, 1.0, 0.492], ["Si", 0.3333, 0.3333, 0.492], ["Si", 0.5, 0.6667, 0.492], ["Si", 0.5, 0.1667, 0.492], ["Si", 0.6667, 0.5, 0.492], ["Si", 0.8333, 0.8333, 0.492], ["Si", 0.6667, 1.0, 0.492], ["Si", 0.8333, 0.3333, 0.492], ["Si", 0.0, 0.6667, 0.492], ["Si", 0.0, 0.1667, 0.492], ["C", 0.1667, 0.6667, 0.4781], ["C", 0.3333, 0.0, 0.4781], ["C", 0.1667, 0.1667, 0.4781], ["C", 0.3333, 0.5, 0.4781], ["C", 0.5, 0.8333, 0.4781], ["C", 0.5, 0.3333, 0.4781], ["C", 0.6667, 0.6667, 0.4781], ["C", 0.8333, 0.0, 0.4781], ["C", 0.6667, 0.1667, 0.4781], ["C", 0.8333, 0.5, 0.4781], ["C", 0.0, 0.8333, 0.4781], ["C", 0.0, 0.3333, 0.4781], ["Si", 0.1667, 0.6667, 0.4366], ["Si", 0.3333, 0.0, 0.4366], ["Si", 0.1667, 0.1667, 0.4366], ["Si", 0.3333, 0.5, 0.4366], ["Si", 0.5, 0.8333, 0.4366], ["Si", 0.5, 0.3333, 0.4366], ["Si", 0.6667, 0.6667, 0.4366], ["Si", 0.8333, 0.0, 0.4366], ["Si", 0.6667, 0.1667, 0.4366], ["Si", 0.8333, 0.5, 0.4366], ["Si", 0.0, 0.8333, 0.4366], ["Si", 0.0, 0.3333, 0.4366], ["C", 1.0, 0.5, 0.4229], ["C", 0.1667, 0.8333, 0.4229], ["C", 0.0, 0.0, 0.4229], ["C", 0.1667, 0.3333, 0.4229], ["C", 0.3333, 0.6667, 0.4229], ["C", 0.3333, 0.1667, 0.4229], ["C", 0.5, 0.5, 0.4229], ["C", 0.6667, 0.8333, 0.4229], ["C", 0.5, 1.0, 0.4229], ["C", 0.6667, 0.3333, 0.4229], ["C", 0.8333, 0.6667, 0.4229], ["C", 0.8333, 0.1667, 0.4229], ["Si", 1.0, 0.5, 0.3812], ["Si", 0.1667, 0.8333, 0.3812], ["Si", 0.0, 0.0, 0.3812], ["Si", 0.1667, 0.3333, 0.3812], ["Si", 0.3333, 0.6667, 0.3812], ["Si", 0.3333, 0.1667, 0.3812], ["Si", 0.5, 0.5, 0.3812], ["Si", 0.6667, 0.8333, 0.3812], ["Si", 0.5, 1.0, 0.3812], ["Si", 0.6667, 0.3333, 0.3812], ["Si", 0.8333, 0.6667, 0.3812], ["Si", 0.8333, 0.1667, 0.3812], ["C", 0.1667, 0.6667, 0.3673], ["C", 0.3333, 0.0, 0.3673], ["C", 0.1667, 0.1667, 0.3673], ["C", 0.3333, 0.5, 0.3673], ["C", 0.5, 0.8333, 0.3673], ["C", 0.5, 0.3333, 0.3673], ["C", 0.6667, 0.6667, 0.3673], ["C", 0.8333, 0.0, 0.3673], ["C", 0.6667, 0.1667, 0.3673], ["C", 0.8333, 0.5, 0.3673], ["C", 0.0, 0.8333, 0.3673], ["C", 0.0, 0.3333, 0.3673], ["H", 0.1667, 0.6667, 0.3438], ["H", 0.3333, 0.0, 0.3438], ["H", 0.1667, 0.1667, 0.3438], ["H", 0.3333, 0.5, 0.3438], ["H", 0.5, 0.8333, 0.3438], ["H", 0.5, 0.3333, 0.3438], ["H", 0.6667, 0.6667, 0.3438], ["H", 0.8333, 0.0, 0.3438], ["H", 0.6667, 0.1667, 0.3438], ["H", 0.8333, 0.5, 0.3438], ["H", 0.0, 0.8333, 0.3438], ["H", 0.0, 0.3333, 0.3438], ["Si", 0.9997, 0.5012, 0.999], ["Si", 0.1698, 0.8335, 0.0009], ["Si", 0.9976, 0.9962, 0.9987], ["Si", 0.1705, 0.3378, 0.9974], ["Si", 0.3316, 0.667, 0.9998], ["Si", 0.3326, 0.1667, 0.0078], ["Si", 0.5001, 0.5008, 0.0004], ["Si", 0.6574, 0.8265, 0.9965], ["Si", 0.5031, 0.0026, 0.0001], ["Si", 0.6667, 0.3323, 0.0003], ["Si", 0.8332, 0.6654, 0.001], ["Si", 0.8356, 0.1681, 0.9968], ["C", 0.1659, 0.6665, 0.014], ["C", 0.3352, 0.001, 0.0145], ["C", 0.1645, 0.166, 0.0126], ["C", 0.3349, 0.5017, 0.0137], ["C", 0.4975, 0.8341, 0.0135], ["C", 0.5002, 0.3334, 0.0144], ["C", 0.6667, 0.6659, 0.0137], ["C", 0.8314, 0.998, 0.0117], ["C", 0.669, 0.1676, 0.0133], ["C", 0.8322, 0.4986, 0.0139], ["C", 0.0017, 0.8333, 0.0136], ["C", 0.0015, 0.334, 0.0127], ["Si", 0.1661, 0.6659, 0.0552], ["Si", 0.3338, 0.9995, 0.0564], ["Si", 0.1652, 0.1666, 0.0556], ["Si", 0.3333, 0.5009, 0.055], ["Si", 0.5002, 0.8335, 0.0548], ["Si", 0.5007, 0.3339, 0.0563], ["Si", 0.6665, 0.6673, 0.0549], ["Si", 0.8324, 0.9992, 0.0539], ["Si", 0.6682, 0.1667, 0.0549], ["Si", 0.8334, 0.4992, 0.0552], ["Si", 0.9996, 0.8328, 0.0552], ["Si", 0.0002, 0.3335, 0.0543], ["C", 0.1667, 0.5, 0.0691], ["C", 0.3333, 0.8333, 0.0691], ["C", 0.1667, 1.0, 0.0691], ["C", 0.3333, 0.3333, 0.0691], ["C", 0.5, 0.6667, 0.0691], ["C", 0.5, 0.1667, 0.0691], ["C", 0.6667, 0.5, 0.0691], ["C", 0.8333, 0.8333, 0.0691], ["C", 0.6667, 1.0, 0.0691], ["C", 0.8333, 0.3333, 0.0691], ["C", 0.0, 0.6667, 0.0691], ["C", 0.0, 0.1667, 0.0691], ["Si", 0.1667, 0.5, 0.1108], ["Si", 0.3333, 0.8333, 0.1108], ["Si", 0.1667, 1.0, 0.1108], ["Si", 0.3333, 0.3333, 0.1108], ["Si", 0.5, 0.6667, 0.1108], ["Si", 0.5, 0.1667, 0.1108], ["Si", 0.6667, 0.5, 0.1108], ["Si", 0.8333, 0.8333, 0.1108], ["Si", 0.6667, 1.0, 0.1108], ["Si", 0.8333, 0.3333, 0.1108], ["Si", 0.0, 0.6667, 0.1108], ["Si", 0.0, 0.1667, 0.1108], ["C", 0.1667, 0.6667, 0.1246], ["C", 0.3333, 0.0, 0.1246], ["C", 0.1667, 0.1667, 0.1246], ["C", 0.3333, 0.5, 0.1246], ["C", 0.5, 0.8333, 0.1246], ["C", 0.5, 0.3333, 0.1246], ["C", 0.6667, 0.6667, 0.1246], ["C", 0.8333, 0.0, 0.1246], ["C", 0.6667, 0.1667, 0.1246], ["C", 0.8333, 0.5, 0.1246], ["C", 0.0, 0.8333, 0.1246], ["C", 0.0, 0.3333, 0.1246], ["Si", 0.1667, 0.6667, 0.1661], ["Si", 0.3333, 0.0, 0.1661], ["Si", 0.1667, 0.1667, 0.1661], ["Si", 0.3333, 0.5, 0.1661], ["Si", 0.5, 0.8333, 0.1661], ["Si", 0.5, 0.3333, 0.1661], ["Si", 0.6667, 0.6667, 0.1661], ["Si", 0.8333, 0.0, 0.1661], ["Si", 0.6667, 0.1667, 0.1661], ["Si", 0.8333, 0.5, 0.1661], ["Si", 0.0, 0.8333, 0.1661], ["Si", 0.0, 0.3333, 0.1661], ["C", 1.0, 0.5, 0.1799], ["C", 0.1667, 0.8333, 0.1799], ["C", 0.0, 0.0, 0.1799], ["C", 0.1667, 0.3333, 0.1799], ["C", 0.3333, 0.6667, 0.1799], ["C", 0.3333, 0.1667, 0.1799], ["C", 0.5, 0.5, 0.1799], ["C", 0.6667, 0.8333, 0.1799], ["C", 0.5, 1.0, 0.1799], ["C", 0.6667, 0.3333, 0.1799], ["C", 0.8333, 0.6667, 0.1799], ["C", 0.8333, 0.1667, 0.1799], ["Si", 1.0, 0.5, 0.2215], ["Si", 0.1667, 0.8333, 0.2215], ["Si", 0.0, 0.0, 0.2215], ["Si", 0.1667, 0.3333, 0.2215], ["Si", 0.3333, 0.6667, 0.2215], ["Si", 0.3333, 0.1667, 0.2215], ["Si", 0.5, 0.5, 0.2215], ["Si", 0.6667, 0.8333, 0.2215], ["Si", 0.5, 1.0, 0.2215], ["Si", 0.6667, 0.3333, 0.2215], ["Si", 0.8333, 0.6667, 0.2215], ["Si", 0.8333, 0.1667, 0.2215], ["C", 0.1667, 0.6667, 0.2354], ["C", 0.3333, 0.0, 0.2354], ["C", 0.1667, 0.1667, 0.2354], ["C", 0.3333, 0.5, 0.2354], ["C", 0.5, 0.8333, 0.2354], ["C", 0.5, 0.3333, 0.2354], ["C", 0.6667, 0.6667, 0.2354], ["C", 0.8333, 0.0, 0.2354], ["C", 0.6667, 0.1667, 0.2354], ["C", 0.8333, 0.5, 0.2354], ["C", 0.0, 0.8333, 0.2354], ["C", 0.0, 0.3333, 0.2354], ["H", 0.1667, 0.6667, 0.2589], ["H", 0.3333, 0.0, 0.2589], ["H", 0.1667, 0.1667, 0.2589], ["H", 0.3333, 0.5, 0.2589], ["H", 0.5, 0.8333, 0.2589], ["H", 0.5, 0.3333, 0.2589], ["H", 0.6667, 0.6667, 0.2589], ["H", 0.8333, 0.0, 0.2589], ["H", 0.6667, 0.1667, 0.2589], ["H", 0.8333, 0.5, 0.2589], ["H", 0.0, 0.8333, 0.2589], ["H", 0.0, 0.3333, 0.2589], ["O", 0.5212, 0.3174, 0.784], ["Y", 0.148, 0.89, 0.743], ["Y", 0.6571, 0.1746, 0.933], ["O", 0.7379, 0.3744, 0.9042], ["Y", 0.9436, 0.8403, 0.6746], ["Sc", 0.2734, 0.9755, 0.8754], ["N", 0.836, 0.1736, 0.9589], ["Sc", 0.8711, 0.9944, 0.7255], ["O", 0.1905, 0.8477, 0.9651], ["O", 0.9684, 0.1878, 0.7498], ["O", 0.6596, 0.6423, 0.7762], ["Y", 0.2465, 0.1694, 0.6647], ["N", 0.0193, 0.5557, 0.8507], ["O", 0.6534, 0.3326, 0.9642], ["O", 0.333, 0.1857, 0.8592], ["O", 0.8035, 0.148, 0.6379], ["O", 0.9124, 0.8254, 0.7332], ["O", 0.9931, 0.204, 0.8495], ["N", 0.6979, 0.8702, 0.8469], ["N", 0.1736, 0.3115, 0.6423], ["Y", 0.9677, 0.23, 0.6716], ["O", 0.5015, 0.4866, 0.9647], ["O", 0.3428, 0.8733, 0.8488], ["Y", 0.5802, 0.9875, 0.862], ["O", 0.2659, 0.1282, 0.7481], ["N", 0.1168, 0.4389, 0.7036], ["O", 0.4388, 0.7523, 0.7025], ["Y", 0.807, 0.9623, 0.9366], ["O", 0.7046, 0.5544, 0.8539], ["Sc", 0.024, 0.3585, 0.9413], ["O", 0.2229, 0.6034, 0.7896], ["O", 0.7717, 0.0827, 0.8957], ["Sc", 0.884, 0.9835, 0.8683], ["N", 0.9793, 0.5752, 0.7486], ["O", 0.8401, 0.663, 0.9647], ["O", 0.0119, 0.4748, 0.6392], ["N", 0.6986, 0.7325, 0.6842], ["N", 0.1338, 0.8385, 0.7932], ["Y", 0.6435, 0.2153, 0.7977], ["Y", 0.8823, 0.3366, 0.7378], ["Y", 0.5726, 0.6539, 0.7272], ["O", 0.9997, 0.9852, 0.9624], ["N", 0.0543, 0.0919, 0.6959], ["Y", 0.9329, 0.704, 0.8666], ["O", 0.0582, 0.9399, 0.8554], ["O", 0.4166, 0.7187, 0.8981], ["N", 0.6327, 0.8074, 0.96], ["O", 0.5785, 0.9824, 0.8011], ["O", 0.496, 0.0138, 0.9641], ["O", 0.6483, 0.194, 0.7485], ["Y", 0.4926, 0.2639, 0.7311], ["O", 0.1748, 0.8814, 0.639], ["O", 0.9832, 0.9965, 0.6386], ["Y", 0.2349, 0.3315, 0.8603], ["O", 0.4132, 0.5213, 0.8409], ["Y", 0.1478, 0.0332, 0.8126], ["Y", 0.3537, 0.8392, 0.9338], ["N", 0.1519, 0.7871, 0.9004], ["Y", 0.3379, 0.8323, 0.8], ["Y", 0.2305, 0.6161, 0.7391], ["O", 0.1097, 0.7768, 0.696], ["Sc", 0.2045, 0.6428, 0.8774], ["Y", 0.6114, 0.854, 0.6637], ["Sc", 0.817, 0.6243, 0.7495], ["Y", 0.4371, 0.459, 0.7948], ["O", 0.8163, 0.3251, 0.6914], ["O", 0.6694, 0.2183, 0.8472], ["Y", 0.018, 0.5798, 0.8003], ["O", 0.4977, 0.5173, 0.6385], ["N", 0.6292, 0.3341, 0.6422], ["Y", 0.1963, 0.2794, 0.729], ["O", 0.4632, 0.0447, 0.9002], ["O", 0.7386, 0.0369, 0.696], ["Y", 0.9053, 0.3349, 0.8715], ["O", 0.4617, 0.0806, 0.6976], ["O", 0.3231, 0.6658, 0.9637], ["N", 0.132, 0.4306, 0.8977], ["N", 0.8482, 0.6443, 0.6449], ["Y", 0.5717, 0.3368, 0.87], ["O", 0.3376, 0.853, 0.75], ["Y", 0.6736, 0.5089, 0.9358], ["Y", 0.5522, 0.9758, 0.7302], ["Y", 0.9992, 0.2261, 0.7998], ["Y", 0.7098, 0.8569, 0.7969], ["Y", 0.5867, 0.6636, 0.8726], ["O", 0.9372, 0.0014, 0.7988], ["Y", 0.312, 0.5074, 0.6702], ["O", 0.4955, 0.4602, 0.9024], ["O", 0.8764, 0.3377, 0.7919], ["O", 0.2171, 0.2772, 0.8082], ["Y", 0.3179, 0.8568, 0.6697], ["Y", 0.0148, 0.8158, 0.9366], ["O", 0.6741, 0.4979, 0.7195], ["Sc", 0.6376, 0.18, 0.6659], ["O", 0.9988, 0.506, 0.9633], ["N", 0.3535, 0.6957, 0.6425], ["N", 0.5081, 0.9986, 0.6413], ["N", 0.84, 0.8059, 0.9012], ["Sc", 0.6378, 0.5139, 0.6676], ["N", 0.182, 0.3457, 0.9605], ["O", 0.6732, 0.8772, 0.7483], ["Y", 0.9703, 0.545, 0.6789], ["N", 0.3843, 0.3533, 0.6944], ["O", 0.3606, 0.5015, 0.7511], ["Y", 0.3591, 0.5212, 0.9335]]}, "definitions": "The barrier for holes is the channel's valence edge less the insulator's, and that for electrons is the insulator's conduction edge less the channel's. By our own rule, the glass's valence edge passes over one filled level for every 20 anions, which in oxides usually puts it 0.2 to 0.7 eV under the highest, and with nitrogen can put it further. Its conduction edge passes over up to as many empty levels that are spread over fewer than ten atoms.", "run_times": ["r²SCAN and HSE06 on the channel's crystal (8 atoms): 8 s on 16 vCPUs (Intel Xeon).", "melt, quench and vibrations of the glass with PET-MAD, 6 runs (104 atoms): 663 to 1,874 s each on 4 vCPUs (AMD EPYC, Intel Xeon).", "r²SCAN relaxation of the glass in the DFT code, 6 runs (104 atoms): 215 to 1,528 s each on 16 vCPUs (Intel Xeon).", "levels of the glass in the DFT code, once with HSE06 and twice with dielectric-dependent PBE0, 6 runs (104 atoms): 352 to 509 s each on 16 vCPUs (Intel Xeon).", "melt and quench of the insulator on the channel with PET-MAD, 10 runs (273 atoms): 1,063 to 1,274 s each on 16 vCPUs (AMD EPYC, Intel Xeon).", "r²SCAN relaxation of the stack in the DFT code, 10 runs (369 atoms): 383 to 581 s each on 16 vCPUs (Intel Xeon)."]}